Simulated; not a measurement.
{"property": "capture of carriers at a defect's level", "host": "α-Al₂O₃", "formula": "Al2O3", "space_group": "R-3c", "defect": "Mo on a site of Al", "symbol": "Mo_Al", "level": "(-2/-3)", "series": ["Capture at the levels of Mo_Al in α-Al₂O₃", "Capture at the (-2/-3) level of Mo_Al in α-Al₂O₃, alone and with a neighbouring defect", "Capture at the (-2/-3) level of defects on a site of Al in α-Al₂O₃", "Capture at the (-2/-3) level of Mo on a cation's site, in several hosts"], "method": "Every value is calculated by DFT, and not measured, in our plane-wave PAW DFT code. Each is under its method's name: the screened hybrid HSE06; DD-r²SCAN, which is r²SCAN with a share of 1/ε∞ = 0.322 of unscreened exact exchange; the middle-range hybrid HISS; or plain r²SCAN, whose gap is too narrow. The cell has 190 sites, on r²SCAN's lattice, with one mean-value k-point and smooth cutoffs centred on 510 eV (HSE06 and HISS) and 540 eV (DD-r²SCAN and r²SCAN). Each charge's start came from a search of many sites, shapes and spins in r²SCAN and HSE06. HSE06 relaxed those starts. To find two states that a downhill path joins, one charge's structure is then given the other charge and relaxed. Each method relaxed both states at those spins, and followed each along the line through the minima, with closed shells kept unpolarised. Lower electronic states were searched for at both minima's structures, and not at the other points. The points take a looser SCF tolerance than the default, which moved a test's energy by under 0.2 meV. Where the carrier leaves its orbital on the defect, the difference of the two curves is extended as a straight line. Levels have Kumagai and Oba's correction (Phys. Rev. B 89, 195205), and count from that method's own band edges. The ions beyond the cell are added, as a second vibration that a point charge displaces, to the relaxation energies, Huang–Rhys factors, light, barriers and cross-sections. Cross-sections follow Alkauskas, Yan and Van de Walle (Phys. Rev. B 90, 075202), on each method's anharmonic curves. All take HSE06's electron–phonon coupling with the bands within 26 meV of the edge, uncorrected for the cell's charge, and a point charge's Sommerfeld factor at HSE06's harmonic mean mass. That analysis is by our own code. There is no spin–orbit coupling, dispersion term, vibrational entropy or narrowing of the gap by vibrations.", "lab_check": {"result": "This kind missed most of the marks that were set before it was compared with measurements. Only its levels passed. The figures are HSE06's, mostly for Si, Ge and GaN, and no gate oxide or silicon nitride was checked.", "levels": "Passed in HSE06 and DD-r²SCAN, and missed in the other two. 55 of 57 were found, and missed by 0.13 eV on average (10% of the gap), and by up to 0.67. DD-r²SCAN's missed by 0.13, HISS's by 0.18 and r²SCAN's by 0.28. Differences within a host missed by 0.14 eV, which is 90% of their mean size, though those over 0.2 eV had the right sign in 93% of pairs. The only three in oxides (Ga₂O₃ and ZnO) were all about 0.4 eV too shallow (34 to 71% of their depth). HSE06's gaps of GaN and AlN are 8% too narrow, and the other hybrids' 5 to 16% too wide. Oxides' gaps may be further off.", "relaxation_energies": "Missed. 20 were too large by 0.17 eV on average (53% of the measured mean), as an offset and not a factor, and the other hybrids' were larger still. In GaN about 0.07 eV of that comes from how the measured ones are defined. Changes within a host were good to 28%, and those over 0.1 eV had the right sign in 96% of pairs. Ten phonon energies were 37% too low, largely as they leave out the ions beyond the cell.", "light": "Missed. All 16 energies were too low, by 0.45 eV on average (17%; DD-r²SCAN's missed by 12% and HISS's by 11%) and by up to 1.3 in ZnO, though changes over 0.2 eV within a host all had the right sign. Ten widths in GaN were within 11% on average, but their order was unreliable.", "cross_sections": "Missed badly. 30 of 44 got a value. The 16 that release under three times their relaxation energy were off by a median factor of 10, and by up to 10⁵. The other 14 were off by a median factor of about 6,000, and by up to 10¹⁰ or more, nearly all too low, as were all 7 at attractive centres.", "barriers": "Missed. The cross-sections' own had a value for only 11, which missed by 0.02 eV on average, or as much as their size. Of the 16 classical barriers on the curves, 8 were under 0.1 eV, and the rest were 0.12 to 2.3 eV. So a high barrier or a small cross-section here doesn't show that the real capture is slow."}, "known_error": "A random sample, of 69 levels of 25 defects, was repeated in HSE06 in a cell about twice as large, at one k-point. In gaps over 2 eV the levels moved by 0.3% of the gap on average, the relaxation energies by 1.5% of their mean and the barriers by 5% of theirs. In narrower gaps those were 1.3%, 7% and 27%, the last mostly in a few cases. Cross-sections typically moved under twofold, but at worst by over 10⁵ (in Ge). By the later, fuller set of those repeats, about one in nine distances between the minima, and one in seven Huang–Rhys factors, moved by 10% or more. Searching 26 crossings in all coordinates changed their barriers by about 20% of their mean, and lowered 5 by over 0.1 eV. In a small cell, VASP's HSE06 repeated 172 sums of the two relaxation energies to 0.3% of their mean in the wider gaps, and to 0.5% in the narrower. In one more it ended in another electronic state, and was 55% higher. A barrier that rests on an extended curve is rough. Searching 47 defects again, with three times the random moves, found a state that was over 0.1 eV lower at 5 of their 154 stable charges (3%), all in oxides.", "definitions": "Q is the mass-weighted distance along the straight line from the higher charge's minimum (x = 0) to the lower's (x = 1). A charge's relaxation energy is its energy at the other's structure above its own minimum. Its phonon energy is from the cell's curvature along Q about that minimum, and its Huang–Rhys factor counts the phonons in its relaxation. A barrier on the curves is the least classical energy at which the two states meet, with the carrier at its band's edge. Tunnelling or a crossing off the line can make a real activation energy far lower, and a repulsive centre's field adds to it. Marcus's is (released − λ)²/4λ, for the mean relaxation energy λ, where the two are within twofold. A capture is inverted if it releases more than the final charge's relaxation energy. Light's energies are vertical ones, between the level and that band's edge. They're given where they lie in the gap and both charges keep the carrier on the defect, and don't show that it glows. A width is at half height, for a Gaussian. It takes one vibration along the line for all those in the cell, and so is narrower than they would give wherever soft and stiff ones both take part. A cross-section is for direct capture by many phonons alone, into one final structure, and is the coefficient over √(3kT/m), with the density-of-states mass. It leaves out capture through excited or hydrogen-like states, other vibrations, Auger capture and light, so a real one can be far larger. The carrier is taken to be in its band, though many oxides trap holes by themselves. A host's atom between the sites, with an empty site beside it, has sometimes just swung aside by about 1 Å, with its bonds whole. A small v is a vacancy.", "notes_with_values_in_HSE06_unless_they_name_another_method": ["Some of these results are doubtful; see the notes after them."], "band_gap_eV": {"HSE06": 8.11, "DD-r²SCAN": 10.15, "HISS": 9.45, "r²SCAN": 7.15}, "level_above_valence_band_eV": {"HSE06": 7.92, "DD-r²SCAN": 9.2, "HISS": 8.77, "r²SCAN": 7.16}, "distance_between_the_minima_u½Å": {"HSE06": 1.08, "DD-r²SCAN": 1.1, "HISS": 1.09, "r²SCAN": 1.1}, "longest_move_of_an_atom_Å": {"HSE06": 0.08, "DD-r²SCAN": 0.08, "HISS": 0.08, "r²SCAN": 0.08}, "part_of_each_relaxation_energy_from_ions_beyond_the_cell_eV": 0.39, "states": [{"charge": -2, "net_spin_μB": 1, "structure_in_HSE06": "One Al lies between the sites, with 3 O at 1.78 Å. One Mo lies on a 6-fold site of Al, with 6 O at 2.12 to 2.16 Å and 2 Al at 2.45 to 2.69 Å. A 6-fold site of Al is empty, 1.34 Å from the Al and 3.79 Å from the Mo. Those two atoms are 2.45 Å apart.", "relaxation_energy_eV": {"HSE06": 1.09, "DD-r²SCAN": 1.13, "HISS": 1.13, "r²SCAN": 1.08}, "phonon_energy_meV": {"HSE06": 71, "DD-r²SCAN": 72, "HISS": 73, "r²SCAN": 69}, "Huang_Rhys_factor": {"HSE06": 13.0, "DD-r²SCAN": 14.0, "HISS": 14.0, "r²SCAN": 14.0}}, {"charge": -3, "net_spin_μB": 0, "structure_in_HSE06": "One Al lies between the sites, with 3 O at 1.80 Å. One Mo lies on a 6-fold site of Al, with 6 O at 2.18 to 2.20 Å and 5 Al at 2.39 to 2.76 Å. A 6-fold site of Al is empty, 1.38 Å from the Al and 3.77 Å from the Mo. Those two atoms are 2.39 Å apart.", "relaxation_energy_eV": {"HSE06": 1.05, "DD-r²SCAN": 1.11, "HISS": 1.1, "r²SCAN": 1.04}, "phonon_energy_meV": {"HSE06": 69, "DD-r²SCAN": 70, "HISS": 71, "r²SCAN": 67}, "Huang_Rhys_factor": {"HSE06": 13.0, "DD-r²SCAN": 14.0, "HISS": 14.0, "r²SCAN": 13.0}}], "electron_capture": {"reaction": "Mo_Al(-2) + e⁻ → Mo_Al(-3)", "centre": "repulsive", "energy_released_eV": {"HSE06": 0.19, "DD-r²SCAN": 0.95, "HISS": 0.67, "r²SCAN": -0.01}, "barrier_on_the_curves_eV": {"DD-r²SCAN": 0.01, "HISS": 0.04}, "Marcus's_barrier_eV": {"HSE06": 0.18, "DD-r²SCAN": 0.01, "HISS": 0.04, "r²SCAN": 0.27}, "absorbed_light_that_frees_the_carrier_eV": {"HSE06": 1.28, "DD-r²SCAN": 2.08, "HISS": 1.8, "r²SCAN": 1.07}, "doubts_on_the_cross_section": "The coupling is that of one of several orbitals of nearly the same energy, so the carrier's own may differ. With the coupling at Mo_Al(-2) instead, HSE06 gives 6.9e-22 cm².", "direct_multiphonon_cross_section_at_300_K_cm²": {"HSE06": 2.4e-24, "DD-r²SCAN": 5.7e-22, "HISS": 2e-22, "r²SCAN": "under 1e-24"}, "its_range_among_the_hybrids_in_decades": 2.4, "in_HSE06": {"coupling_eV_per_u½Å": 0.0015, "coupling_taken_at": "Mo_Al(-3)", "Sommerfeld_factor_at_300_K": 0.00023, "coefficient_at_300_K_cm³_per_s": 4.4e-17, "cross_section_cm²": {"150 K": "under 1e-24", "450 K": 1.8e-23}, "its_activation_energy_near_300_K_eV": 0.13}}, "hole_capture": {"reaction": "Mo_Al(-3) + h⁺ → Mo_Al(-2)", "centre": "attractive", "energy_released_eV": {"HSE06": 7.92, "DD-r²SCAN": 9.2, "HISS": 8.77, "r²SCAN": 7.16}, "barrier_rests_on_an_extended_curve_in": "HSE06, DD-r²SCAN, HISS and r²SCAN", "barrier_on_the_curves_eV": {"HSE06": "over 2.5", "DD-r²SCAN": "over 2.5", "HISS": "over 2.5", "r²SCAN": "over 2.5"}, "Marcus's_barrier_eV": {"HSE06": "over 2.5", "DD-r²SCAN": "over 2.5", "HISS": "over 2.5", "r²SCAN": "over 2.5"}, "emitted_light_eV": {"HSE06": 6.83, "DD-r²SCAN": 8.07, "HISS": 7.64, "r²SCAN": 6.08}, "its_width_at_0_K_eV": {"HSE06": 0.71, "DD-r²SCAN": 0.73, "HISS": 0.73, "r²SCAN": 0.71}, "doubts_on_the_cross_section": "In HSE06 the capture releases over three times its relaxation energy, where one vibration gives far too little, and other routes usually take over. An attractive centre often captures much faster through its hydrogen-like states.", "direct_multiphonon_cross_section_at_300_K_cm²": {"HSE06": "under 1e-24", "DD-r²SCAN": "under 1e-24", "HISS": "under 1e-24", "r²SCAN": "under 1e-24"}, "in_HSE06": {"coupling_eV_per_u½Å": 0.003, "coupling_taken_at": "Mo_Al(-2)", "Sommerfeld_factor_at_300_K": 46.0}}, "agreement_between_methods": {"the_level_lies": {"in the gap's upper half": "HSE06, DD-r²SCAN and HISS", "outside the gap": "r²SCAN"}, "the_lower_barrier_on_the_curves_is": {"the electron's": "HSE06, DD-r²SCAN, HISS and r²SCAN"}, "the_electron's_capture_is": {"not inverted": "HSE06, DD-r²SCAN, HISS and r²SCAN"}, "the_hole's_capture_is": {"inverted": "HSE06, DD-r²SCAN, HISS and r²SCAN"}, "range_of_λ_among_the_hybrids_as_percent_of_its_mean": 5}, "atoms_in_HSE06": {"orbital_that_takes_the_carrier": "By Löwdin's projections at x = 0.5 and one k-point, which can make like atoms differ, it has 87% on Mo1 (mostly d), and 0% on the half of the atoms that is furthest from the defect.", "bonds_and_near_distances_that_change_most_Å_from_-2_to_-3": ["O15–Al3 2.035 → 2.107", "Al4–O14 2.036 → 2.107", "O7–Mo1 2.119 → 2.180", "O8–Mo1 2.120 → 2.180", "Al2–O13 2.051 → 2.107", "O8–Al4 1.915 → 1.861"], "columns": "atom | place at x = 0, in Å from the defect's middle | move to x = 1, in Å | moments at x = 0 and 1, in μB | Bader charges likewise", "nearest_atoms": ["Al1 | -0.01 0.00 0.37 | 0.01 0.00 -0.04 | 0.00 0.00 | 2.43 2.37", "Mo1 | 0.02 -0.01 -2.08 | -0.02 0.01 0.02 | 0.80 0.00 | 0.71 0.17", "O1 | -0.95 1.45 0.81 | 0.00 0.01 0.02 | 0.00 0.00 | -1.74 -1.75", "O2 | -0.78 -1.54 0.81 | -0.01 0.00 0.02 | 0.00 0.00 | -1.74 -1.75", "O3 | 1.71 0.10 0.81 | 0.01 -0.01 0.02 | 0.00 0.00 | -1.74 -1.75", "O4 | 0.76 1.34 3.13 | 0.01 0.00 0.01 | 0.00 0.00 | -1.71 -1.71", "O5 | -1.54 0.00 3.13 | 0.00 0.00 0.01 | 0.00 0.00 | -1.71 -1.71", "O6 | 0.77 -1.33 3.13 | 0.00 0.00 0.01 | 0.00 0.00 | -1.71 -1.71", "O7 | 1.08 -1.63 -1.24 | 0.04 -0.04 -0.01 | 0.03 0.00 | -1.67 -1.70", "O8 | 0.86 1.75 -1.24 | 0.03 0.07 -0.01 | 0.03 0.00 | -1.67 -1.70", "O9 | -1.95 -0.13 -1.24 | -0.07 -0.01 -0.01 | 0.01 0.00 | -1.67 -1.70", "O10 | -0.81 -1.33 -3.55 | 0.01 -0.03 -0.04 | 0.02 0.00 | -1.66 -1.69", "O11 | -0.77 1.36 -3.55 | -0.02 0.01 -0.04 | 0.02 0.00 | -1.66 -1.69", "O12 | 1.57 -0.02 -3.58 | 0.00 0.01 -0.01 | 0.01 0.00 | -1.66 -1.69", "Al2 | 2.37 -1.37 -2.63 | -0.03 0.03 0.01 | 0.01 0.00 | 2.59 2.59", "Al3 | -2.38 -1.38 -2.62 | 0.05 0.03 -0.01 | 0.01 0.00 | 2.59 2.59", "Al4 | 0.00 2.76 -2.63 | -0.01 -0.06 0.00 | 0.01 0.00 | 2.59 2.59", "O13 | 3.20 -2.69 -1.30 | 0.03 -0.02 0.01 | 0.00 0.00 | -1.72 -1.72", "O14 | 0.72 4.12 -1.30 | 0.00 0.04 0.01 | 0.00 0.00 | -1.72 -1.72", "O15 | -3.94 -1.43 -1.30 | -0.03 -0.02 0.01 | 0.00 0.00 | -1.72 -1.72"]}, "curves_in_HSE06": {"columns": "x | Q in u½Å | the cell's energy in eV above its own minimum, of Mo_Al(-2) | of Mo_Al(-3). Brackets mark a point that the curve leaves out, as one charge's electrons are changing their state there or before it, and a dash one that wasn't obtained.", "points": ["-1.93 | -2.09 | 2.597 | –", "-1.41 | -1.53 | 1.399 | (3.406)", "-0.93 | -1.00 | 0.600 | (2.346)", "-0.45 | -0.49 | 0.141 | 1.373", "0.00 | 0.00 | 0.000 | 0.658", "0.25 | 0.27 | 0.044 | 0.371", "0.50 | 0.54 | 0.174 | 0.165", "0.75 | 0.81 | 0.390 | 0.041", "1.00 | 1.08 | 0.692 | 0.000", "1.46 | 1.58 | 1.469 | 0.140", "1.95 | 2.11 | (2.550) | 0.599", "2.46 | 2.66 | – | 1.398", "2.99 | 3.24 | – | 2.597"]}, "host_crystal": {"primitive_cell_Å": ["-4.7596 0.0000 0.0000", "2.3798 -4.1219 0.0000", "-2.3798 1.3740 4.3321"], "supercell_matrix": [[-2, -3, -1], [0, 2, -1], [3, 0, -1]], "nearest_image_Å": 12.7, "means_over_directions_in_r²SCAN": {"optical_permittivity": 3.1, "static_permittivity": 10.1, "mean_longitudinal_optical_phonon_meV": 108}, "masses_of_one_band_and_valley_in_HSE06": {"electron": {"density_of_states": 0.38, "harmonic_mean": 0.38}, "hole": {"density_of_states": 2.1, "harmonic_mean": 0.9}}}, "notes_on_the_results": {"notes_with_values_in_HSE06_unless_they_name_another_method": ["In r²SCAN the level lies outside the gap, so one of the two charges would give up its carrier to a band."]}, "run_times": ["HSE06 relaxation and search for lower electronic states in our DFT code, 3 runs (190 atoms): 19 to 69 s each on one H100.", "HSE06 in our DFT code: both charges' relaxations, the points of both curves, and the searches for lower electronic states (190 atoms): 227 s on one H100.", "HSE06 relaxation of the perfect supercell, and band edges in the primitive cell, in our DFT code (190 atoms): 22 s on one H200.", "HSE06 electron–phonon couplings with the band edges in our DFT code (190 atoms): 117 s on one H100.", "DD-r²SCAN in our DFT code: both charges' relaxations, the points of both curves, and the searches for lower electronic states (190 atoms): 360 s on one H100.", "DD-r²SCAN relaxation of the perfect supercell, and band edges in the primitive cell, in our DFT code (190 atoms): 14 s on one H200.", "HISS in our DFT code: both charges' relaxations, the points of both curves, and the searches for lower electronic states (190 atoms): 318 s on one H100.", "HISS relaxation of the perfect supercell, and band edges in the primitive cell, in our DFT code (190 atoms): 28 s on one H200.", "r²SCAN in our DFT code: both charges' relaxations, the points of both curves, and the searches for lower electronic states (190 atoms): 1,030 s on 32 vCPUs (AMD EPYC 9755).", "r²SCAN relaxation of the perfect supercell, and band edges in the primitive cell, in our DFT code (190 atoms): 12 s on 32 vCPUs (AMD EPYC)."]}